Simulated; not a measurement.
{"what": "Decomposition of SiH(CH3)3 in the gas", "formula": "SiC3H10", "about": "The first step by which one uncharged molecule falls into two, in the gas, which competes with atomic layer deposition. Routes of several steps, chains of radicals, reactions between molecules and those on surfaces weren't searched, and any of them can be far faster. The molecule is a precursor, a co-reactant or a possible by-product of a cycle that deposits a conductor, and may never have been made. Formulas show which atoms are joined, and no multiple bonds.", "method": {"program": "The DFT code, in Gaussian basis sets, with all electrons and scalar relativity (X2C), but for the values that are marked as in plane waves.", "search": "The learned potential OrbMol-v2 searched each species' shapes, conformers and spins. It also ranked the breaking of every bond outside a ring, and the usual eliminations, in which an atom or group moves through a ring of up to six to another that then leaves. It sought the saddles of up to six with low products. DFT followed the loss of each ligand from a metal, and what the potential found likeliest of the rest. Retro-ene steps, those that break two bonds of a ring, and most within one alkyl group weren't searched.", "structures": "The lowest few forms of each low spin, and the saddles, were relaxed in PBE0-D3(BJ), which also gave the harmonic vibrations. That used x2c-TZVPPall on C and H, and the energies' basis on other atoms.", "energies": "Single points on those structures, each with a search for lower electronic states, in x2c-TZVPPall (quadruple zeta from K on) with added diffuse functions, and with no counterpoise correction. Open shells are unrestricted, and so is a singlet where that lowers it. Each species has the spin that is lowest in ωB97M-V, which is the main method, and a saddle has the molecule's. ωB97M(2) is a double hybrid, which can fail badly for a partly filled d shell.", "CCSD(T)": "On restricted Hartree–Fock orbitals, in x2c-TZVPPall, plus MP2's change on going to x2c-QZVPPall with added diffuse functions. Hf to Hg instead have cc-pwCVTZ-PP and cc-pwCVQZ-PP, with core potentials. The valence is correlated, with any shells just under it. It isn't extrapolated to a complete basis.", "plane_waves": "Four functionals that are used on metals' surfaces are shown for comparison, and enter no rate. They are PAW single points on the same structures and spins, with 10 Å or more between periodic images, and cutoffs centred on 510 or 570 eV. RPBE has no dispersion, and optB88-vdW is close kin to rev-vdW-DF2, so their agreement shows little.", "thermal_terms": "An ideal gas of rigid rotors with unscaled harmonic vibrations, in one conformer. The entropy of modes under about 100 cm⁻¹ is damped by Grimme's formula. All the methods share these terms, and the spin–orbit shift.", "charges_and_bond_orders": "Intrinsic charges come from the DFT code's own form of intrinsic atomic orbitals, and bond orders are Wiberg–Mayer indices in similar orbitals.", "rates": "A channel with a saddle has transition-state theory's rate, with no tunnelling. One without is a rough ceiling, as no path was calculated: the equilibrium constant, times the rate at which its products would rejoin at every collision of hard spheres 5 Å across. That ceiling and kT/h cap every channel. A barrier to rejoining, a change of spin or the need to line up can make the real rate lower by powers of ten. Each is then slowed to 100 Pa of N2 by Lindemann and Hinshelwood's formula, with strong collisions and harmonic states. They're forward rates alone, and an error of 10 kJ/mol changes one 8-fold at 300 °C. The shared entropies' error can be tenfold too, and isn't in the spread."}, "check_against_measurements": "A check on 9 measured activation energies (of β-hydride elimination from alkyls of B, Al and Ga, and of the decay of SiH4, Si2H6 and GeH4) missed its marks, as only 5 gave a saddle in PBE0. With ωB97M-V added for such saddles, 9 of the same cases give one, and ωB97M-V is off by a mean of 10 kJ/mol (6.3%), and most on Si2H6, whose saddle lies under its products. Its changes between like molecules are 83% off, and too few are clear for a verdict. On 36 measured main-group bond enthalpies (nearly all to H, halogens or alkyls, and none of them to Ga or In), ωB97M-V is off by a mean of 10 kJ/mol (3.1%), and passes the marks that were set beforehand. Those had too few cases like this molecule's fastest channel to check it. Against 5 measured rates of silanes' and aluminium alkyls' eliminations at high pressure, the rates were off by a mean factor of 18.1 in ωB97M-V, 19.8 in PBE0-D3(BJ) and 86.0 in r²SCAN-D4. As free-energy barriers, in ωB97M-V, 8 differences between them of over 0.2 eV (0.68 on average) were 29% off, and 100% had the right sign. So ωB97M-V missed our pass mark (tenfold, with differences under 50% off and 85% right in sign). No transition metal's rate was checked, nor the slowing at low pressure.", "searched": {"starts_of_the_molecule": 16, "channels_ranked_by_the_learned_potential": 7, "saddles_sought": 4, "saddles_that_it_found": 4}, "channels": [{"reaction": "SiH(CH3)3 → Si(CH3)2 + CH4", "how": "C and H join and leave the same Si", "products_less_the_molecule": {"enthalpy_at_298_K_kJ_per_mol": {"ωB97M-V": 217.6, "PBE0-D3(BJ)": 229.5, "r²SCAN-D4": 234.9, "ωB97M(2)": 221.2, "CCSD(T)": 218.8}, "agreement": "They agree on its sign, and span 17 kJ/mol, or 8% of ωB97M-V's.", "the_same_in_plane_waves": {"rev-vdW-DF2": 210.0, "r²SCAN+rVV10": 236.9, "optB88-vdW": 211.6, "RPBE": 192.8}, "PBE0-D3(BJ)_entropy_at_298_K_and_1_bar_J_per_mol_K": 157}, "saddle": {"notes": "It's the lowest of 16 tries with the learned potential, refined in PBE0-D3(BJ). Only the potential's own saddle, which lies close by, was followed downhill to both sides.", "over_the_molecule": {"enthalpy_at_298_K_kJ_per_mol": {"ωB97M-V": 317.6, "PBE0-D3(BJ)": 304.3, "r²SCAN-D4": 299.0, "ωB97M(2)": 322.5, "CCSD(T)": 314.8}, "agreement": "They agree on its sign, and span 24 kJ/mol, or 7% of ωB97M-V's.", "the_same_in_plane_waves": {"rev-vdW-DF2": 279.6, "r²SCAN+rVV10": 298.9, "optB88-vdW": 285.0, "RPBE": 281.0}, "PBE0-D3(BJ)_entropy_at_298_K_and_1_bar_J_per_mol_K": 13}, "in_PBE0-D3(BJ)": {"imaginary_wavenumber_cm⁻¹": 1212, "breaking": [{"bond": "Si–C", "length_Å": 2.23, "PBE0_order": 0.7}, {"bond": "Si–H", "length_Å": 1.523, "PBE0_order": 0.66}], "forming": [{"bond": "C–H", "length_Å": 1.485, "PBE0_order": 0.29}], "atoms_Å": "C 0.000 0.000 0.000; H -0.970 -0.169 -0.468; H -0.086 0.757 0.778; H 0.391 -0.933 0.400; Si 0.902 0.679 -1.922; H 1.323 0.481 -0.472; C 0.404 -0.916 -2.793; H 0.948 -1.765 -2.374; H -0.669 -1.114 -2.710; H 0.660 -0.861 -3.853; C -0.424 1.998 -2.154; H -1.434 1.578 -2.122; H -0.293 2.497 -3.116; H -0.339 2.763 -1.380"}}, "forward_rate_at_300_°C": {"log10_per_s_in_100_Pa_of_N2": {"ωB97M-V": -15.3, "PBE0-D3(BJ)": -14.1, "r²SCAN-D4": -13.6, "ωB97M(2)": -15.8, "CCSD(T)": -15.1}, "in_ωB97M-V": {"at_high_pressure": {"log10_per_s": -15.3, "Arrhenius_energy_kJ_per_mol": 320, "log10_of_the_prefactor_per_s": 13.8}, "log10_of_the_share_of_10_Pa_of_this_reactant_that_this_step_alone_would_split_at_equilibrium": -3.9}}}, {"reaction": "SiH(CH3)3 → SiH(CH3)2 + CH3", "how": "a covalent bond breaks", "products_less_the_molecule": {"enthalpy_at_298_K_kJ_per_mol": {"ωB97M-V": 390.3, "PBE0-D3(BJ)": 368.9, "r²SCAN-D4": 352.7, "ωB97M(2)": 388.8, "CCSD(T)": 379.6}, "agreement": "They agree on its sign, and span 38 kJ/mol, or 10% of ωB97M-V's.", "the_same_in_plane_waves": {"rev-vdW-DF2": 366.3, "r²SCAN+rVV10": 354.0, "optB88-vdW": 362.7, "RPBE": 336.9}, "PBE0-D3(BJ)_entropy_at_298_K_and_1_bar_J_per_mol_K": 171}, "ceiling_on_the_forward_rate_at_300_°C": {"log10_per_s_in_100_Pa_of_N2": {"ωB97M-V": -16.6, "PBE0-D3(BJ)": -14.6, "r²SCAN-D4": -13.2, "ωB97M(2)": -16.4, "CCSD(T)": -15.6}, "in_ωB97M-V": {"at_high_pressure": {"log10_per_s": -16.6, "Arrhenius_energy_kJ_per_mol": 388, "log10_of_the_prefactor_per_s": 18.8}, "log10_of_the_share_of_10_Pa_of_this_reactant_that_this_step_alone_would_split_at_equilibrium": -11.3}}}, {"reaction": "SiH(CH3)3 → Si(CH3)3 + H", "how": "a covalent bond breaks", "products_less_the_molecule": {"enthalpy_at_298_K_kJ_per_mol": {"ωB97M-V": 399.4, "PBE0-D3(BJ)": 373.8, "r²SCAN-D4": 375.7, "ωB97M(2)": 397.2, "CCSD(T)": 394.9}, "agreement": "They agree on its sign, and span 26 kJ/mol, or 6% of ωB97M-V's.", "the_same_in_plane_waves": {"rev-vdW-DF2": 384.0, "r²SCAN+rVV10": 375.8, "optB88-vdW": 384.1, "RPBE": 360.3}, "PBE0-D3(BJ)_entropy_at_298_K_and_1_bar_J_per_mol_K": 120}, "ceiling_on_the_forward_rate_at_300_°C": {"log10_per_s_in_100_Pa_of_N2": {"ωB97M-V": -19.5, "PBE0-D3(BJ)": -17.1, "r²SCAN-D4": -17.3, "ωB97M(2)": -19.3, "CCSD(T)": -19.1}, "in_ωB97M-V": {"at_high_pressure": {"log10_per_s": -19.5, "Arrhenius_energy_kJ_per_mol": 400, "log10_of_the_prefactor_per_s": 17.0}, "log10_of_the_share_of_10_Pa_of_this_reactant_that_this_step_alone_would_split_at_equilibrium": -13.0}}}], "these_channels_together": {"conditions": "10 Pa of the vapour in 100 Pa of N2. In ωB97M-V at 300 °C the fastest is SiH(CH3)3 → Si(CH3)2 + CH4, which has the rate of its saddle. It's for single molecules, with no oligomer counted.", "fastest_of_them_at_300_°C": {"ωB97M-V": "SiH(CH3)3 → Si(CH3)2 + CH4", "PBE0-D3(BJ)": "SiH(CH3)3 → Si(CH3)2 + CH4", "r²SCAN-D4": "SiH(CH3)3 → SiH(CH3)2 + CH3", "ωB97M(2)": "SiH(CH3)3 → Si(CH3)2 + CH4", "CCSD(T)": "SiH(CH3)3 → Si(CH3)2 + CH4"}, "log10_of_the_forward_rate_per_s": {"100 °C": {"ωB97M-V": -30.9, "PBE0-D3(BJ)": -29.1, "r²SCAN-D4": -28.3, "ωB97M(2)": -31.6, "CCSD(T)": -30.5}, "200 °C": {"ωB97M-V": -21.5, "PBE0-D3(BJ)": -20.0, "r²SCAN-D4": -19.3, "ωB97M(2)": -22.0, "CCSD(T)": -21.2}, "300 °C": {"ωB97M-V": -15.3, "PBE0-D3(BJ)": -14.0, "r²SCAN-D4": -13.0, "ωB97M(2)": -15.7, "CCSD(T)": -14.9}, "400 °C": {"ωB97M-V": -10.8, "PBE0-D3(BJ)": -9.5, "r²SCAN-D4": -8.4, "ωB97M(2)": -11.0, "CCSD(T)": -10.3}}, "spread_across_methods_in_powers_of_ten": {"100 °C": 3.3, "200 °C": 2.7, "300 °C": 2.6, "400 °C": 2.6}, "°C_at_which_the_forward_rate_reaches_0.01_per_s": {"ωB97M-V": 705, "PBE0-D3(BJ)": 650, "r²SCAN-D4": 610, "ωB97M(2)": 700, "CCSD(T)": 675}, "°C_at_which_SiH(CH3)3 → Si(CH3)2 + CH4_alone_would_split_1%_of_10_Pa_of_its_reactant_at_equilibrium": {"ωB97M-V": 435, "PBE0-D3(BJ)": 475, "r²SCAN-D4": 495, "ωB97M(2)": 450, "CCSD(T)": 440}}, "species": [{"species": "SiH(CH3)3", "spin_in_ωB97M-V": "singlet", "in_PBE0-D3(BJ)": {"bond_lengths_Å": {"C–H": [1.09], "Si–C": [1.87], "Si–H": [1.49]}, "dipole_moment_D": 0.59, "highest_filled_level_eV": -8.54, "orbital_gap_eV": 8.36, "zero_point_energy_kJ_per_mol": 311.5, "entropy_at_298_K_J_per_mol_K": 331, "atoms_Å": "C 0.000 0.000 0.000; H -1.045 -0.303 -0.106; H 0.044 0.793 0.749; H 0.559 -0.855 0.384; Si 0.692 0.579 -1.642; H 2.116 0.980 -1.445; C 0.628 -0.808 -2.899; H 1.195 -1.676 -2.559; H -0.403 -1.127 -3.070; H 1.043 -0.491 -3.858; C -0.267 2.064 -2.263; H -1.318 1.808 -2.418; H 0.134 2.424 -3.213; H -0.226 2.889 -1.548"}}, {"species": "CH3", "spin_in_ωB97M-V": "doublet", "in_PBE0-D3(BJ)": {"bond_lengths_Å": {"C–H": [1.08]}, "atoms_Å": "C 0.000 0.000 0.000; H 0.208 0.568 0.894; H -0.318 -1.029 0.076; H 0.110 0.460 -0.970"}}, {"species": "SiH(CH3)2", "spin_in_ωB97M-V": "doublet", "in_PBE0-D3(BJ)": {"bond_lengths_Å": {"C–H": [1.09], "Si–C": [1.88], "Si–H": [1.49]}, "atoms_Å": "C 0.000 0.000 0.000; H -0.661 0.788 -0.374; H 0.800 0.474 0.572; H 0.447 -0.502 -0.859; Si -0.960 -1.209 1.067; H -2.005 -1.900 0.251; C -1.748 -0.360 2.543; H -0.990 0.105 3.176; H -2.438 0.422 2.211; H -2.310 -1.070 3.151"}}, {"species": "Si(CH3)3", "spin_in_ωB97M-V": "doublet", "in_PBE0-D3(BJ)": {"bond_lengths_Å": {"C–H": [1.09, 1.1], "Si–C": [1.88]}, "atoms_Å": "C 0.000 0.000 0.000; H 1.050 0.109 0.295; H -0.268 -1.054 0.095; H -0.608 0.569 0.706; Si -0.247 0.610 -1.760; C 0.196 2.431 -1.889; H 1.249 2.584 -1.628; H -0.409 3.035 -1.211; H 0.044 2.805 -2.903; C 0.790 -0.403 -2.954; H 1.854 -0.301 -2.713; H 0.646 -0.071 -3.984; H 0.534 -1.462 -2.902"}}, {"species": "H", "spin_in_ωB97M-V": "doublet"}, {"species": "Si(CH3)2", "spin_in_ωB97M-V": "singlet", "in_PBE0-D3(BJ)": {"bond_lengths_Å": {"C–H": [1.09, 1.1], "Si–C": [1.9]}, "atoms_Å": "C 0.000 0.000 0.000; H -0.207 0.007 1.075; H 1.074 0.082 -0.169; H -0.465 0.908 -0.412; Si -0.803 -1.454 -0.915; C -2.449 -1.470 0.026; H -2.237 -1.945 0.995; H -2.833 -0.470 0.249; H -3.225 -2.062 -0.462"}}, {"species": "CH4", "spin_in_ωB97M-V": "singlet", "in_PBE0-D3(BJ)": {"bond_lengths_Å": {"C–H": [1.09]}, "atoms_Å": "C 0.000 0.000 0.000; H 0.445 -0.873 -0.475; H -1.022 0.125 -0.354; H -0.004 -0.137 1.080; H 0.582 0.885 -0.251"}}], "relaxed_again_in_plane_waves": {"method": "From the same search, relaxed in rev-vdW-DF2 with the spin held, and with vibrations by finite differences. Its entropy is harmonic, at 1 bar, with softer modes raised to 50 cm⁻¹.", "species": [{"species": "SiH(CH3)3", "in_rev-vdW-DF2": {"spin": "singlet", "entropy_at_298_K_J_per_mol_K": 333, "wavenumbers_cm⁻¹_(imaginary_as_negative)": "146 163 163 197 198 233 601 601 606 662 694 694 828 828 848 888 888 1240 1240 1250 1404 1408 1408 1417 1417 1425 2114 2940 2940 2940 3011 3012 3013 3018 3018 3018"}}]}, "run_times": ["search over shapes, conformers and spins, with the learned potential OrbMol-v2, 6 runs (4 to 14 atoms): 13 to 16 s each on 4 vCPUs (AMD EPYC, Intel Xeon).", "rev-vdW-DF2 relaxations and vibrations in plane waves, in the DFT code (14 atoms): 813 s on 8 vCPUs (AMD EPYC).", "single points in four functionals in plane waves, in the DFT code, 9 runs (1 to 14 atoms): 61 to 151 s each on 8 vCPUs (AMD EPYC).", "PBE0-D3(BJ) relaxations and vibrations, in the DFT code, 7 runs (1 to 14 atoms): 3 to 64 s each on 4 vCPUs (AMD EPYC).", "single points in four functionals, with PBE0's charges and bond orders, in the DFT code, 8 runs (1 to 14 atoms): 4 to 56 s each on 4 vCPUs (AMD EPYC).", "survey of the ways to fall apart, with the learned potential OrbMol-v2 (14 atoms): 19 s on 4 vCPUs (AMD EPYC).", "CCSD(T) in a triple-zeta basis, and MP2 in a quadruple-zeta one, in the DFT code, 3 runs (13 to 14 atoms): 20 to 55 s each on 16 vCPUs (AMD EPYC).", "CCSD(T) in a triple-zeta basis, and MP2 in a quadruple-zeta one, in the DFT code, 3 runs (1 to 5 atoms): 2 to 5 s each on 4 vCPUs (AMD EPYC).", "CCSD(T) in a triple-zeta basis, and MP2 in a quadruple-zeta one, in the DFT code, 2 runs (9 to 10 atoms): 14 to 26 s each on 8 vCPUs (AMD EPYC).", "search for a saddle point, with the learned potential OrbMol-v2, 4 runs (14 atoms): 78 to 218 s each on 4 vCPUs (AMD EPYC).", "PBE0-D3(BJ) saddle search and vibrations, in the DFT code (14 atoms): 67 s on 4 vCPUs (AMD EPYC)."]}